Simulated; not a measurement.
{"material": "I4₁md NbP(101) on P6₃/mmc V₂AlC(0001)", "family": "joints between two conductors", "design": {"substrate": "V2AlC", "film": "NbP", "fit": 1}, "method": "One abrupt interface between two stoichiometric slabs in vacuum, at 0 K, with the film strained to the substrate. Indices are on the axes of each space group's standard setting. Each crystal was relaxed beforehand in r²SCAN+rVV10 in VASP. The learned potential PET-MAD ranked its faces and endings, and with D3 chose the arrangement, and but for magnetic metals and some other magnets set the film's thinning and inner displacements and each slab's far face, which DFT holds as they are. r²SCAN+rVV10 in our DFT code (PAW, 480 eV, dipole correction) relaxed up to 6 Å on each side of the interface, and the same atoms of each slab alone, for up to three pairs of endings. The values are those of the pair with the highest work of separation less the cost of its two cuts, which is the potential's less what the bare slabs gain in DFT.", "check_against_measurements": {"summary": "The works were compared with published values for 30 pairs. The 6 pairs of solid elements, whose values rest on estimated surface energies, were 0.27 J/m² off (root mean square), but the 24 of a metal on a carbide, nitride or boride, mostly measured as liquid drops and then raised by 28% (the median by which the solid metals' calculated surface energies exceed their liquids' measured surface tensions), were 1.3 J/m² too high on average, and their differences hardly beat predicting none (1.15 against 1.26 J/m²). The work functions of 41 faces, nearly all of elements, were 0.31 eV off, and 0.11 eV too low on average. Works between other compounds, and the distance, are unchecked. About a fifth of the library was added after this comparison: most of its magnets, ordered alloys and semimetals, every crystal of over 24 atoms, and those with Pr, Nd or a noble gas.", "properties": {"work of separation": {"bar": "missed, with an error in a change of 1.18 J/m², against a bar of 0.45 and 1.44 for predicting no change", "least_change_taken_as_resolved": "1.45 J/m²"}, "contact potential": {"bar": "missed, with an error in a change of 0.41 eV, against a bar of 0.30 and 0.82 for predicting no change", "least_change_taken_as_resolved": "0.45 eV"}}}, "warnings": ["Nothing tests how far the two crystals would react in time, or whether this interface could be grown. Other faces, endings or oxygen contents can give very different values."], "substrate": {"formula": "V2AlC", "space_group": "P6_3/mmc", "lattice_lengths_A": [2.88, 2.88, 13.097], "face": "(0001)", "cells_in_the_ending": 1, "outer_planes_before_relaxing": "V, C at 1.1 Å, V at 2.3 Å", "on_the_relaxed_bare_face": "each element's outermost atom lies at a depth of 0.0 Å for V, 1.0 Å for C and 4.4 Å for Al", "bare_work_function_eV": 4.91}, "film": {"formula": "NbP", "space_group": "I4_1md", "lattice_lengths_A": [3.334, 3.334, 11.399], "face": "(101)", "cells_in_the_ending": 1, "outer_planes_before_relaxing": "P, P at 0.8 Å, Nb at 1.3 Å, Nb at 2.1 Å", "on_the_relaxed_bare_face": "each element's outermost atom lies at a depth of 0.0 Å for P and 1.3 Å for Nb", "note": "The lattice lengths are the unstrained crystal's, and the bare levels the strained film's.", "bare_work_function_eV": 5.56}, "fit": "3 cells of NbP(101) on 8 of V₂AlC(0001), with [13-1] along [5-4-10], in 57.5 Å² and 112 atoms; the film is strained by −0.3% and −3.0% in the plane and +1.3% along its normal", "values": {"work_of_separation_J_per_m2": 4.65, "shortest_distance_across_A": 2.13, "contact_potential_eV": 0.66}, "standard_errors": {"work_of_separation_J_per_m2": 0.1, "contact_potential_eV": 0.57, "shortest_distance_across_A": 0.05}, "definitions": {"work_of_separation_J_per_m2": "The energy to part the interface into two relaxed slabs, with the film still strained.", "shortest_distance_across_A": "The shortest distance between an atom of the substrate and one of the film.", "contact_potential_eV": "The film's work function less the substrate's, on the bare faces that join.", "standard_errors": "Rough allowances for tied endings, a field in a slab, charge in r²SCAN's bands or a semimetal's gap on the k-mesh. They aren't statistical, and leave out the method's own error."}, "search": ["the learned potential PET-MAD, with D3's dispersion, relaxed 32 placings of 4 pairs of endings, and has a work of separation of 4.92 J/m² for this one", "V₂AlC ends, before relaxing and in one cell of its face, in V, C at 1.1 Å, V at 2.3 Å", "NbP ends, before relaxing and in one cell of its face, in P, P at 0.8 Å, Nb at 1.3 Å, Nb at 2.1 Å"], "other_endings": ["in the same DFT with NbP ending in P, Nb at 0.5 Å, Nb at 1.3 Å, P at 2.4 Å, which ranks 0.00 J/m² behind: contact potential −0.49 eV and work of separation 4.46 J/m², with a bare work function of 4.41 eV for NbP and P–V nearest across (its joined cell's furthest atom, of P, moved 0.46 Å)", "another pair of endings ties with the first, in this ranking or in the potential's alone, so its values could have come first"], "bonding": "shortest distance across 2.13 Å (P–V, the film's atom first); contacts within 1.17 times their covalent radii and 0.7 Å of both atoms' shortest: P–V 26.1 per nm² at 2.13–2.82 Å, Nb–V 3.5 per nm² at 3.04–3.05 Å", "structure": {"cell_A": [[-1.44, 7.482, 0.0], [-7.199, -2.494, 0.0], [0.0, 0.0, 38.4]], "symbols": "Al V C V Al V C V Al V C V Al V C V Al V C V Al V C V Al V C V Al V C V Al V C V Al V C V Al V C V Al V C V Al V C V Al V C V Al V C V Al V C V Nb Nb P P Nb Nb P P Nb Nb P P Nb Nb P P Nb Nb P P Nb Nb P P Nb Nb P P Nb Nb P P Nb Nb P P Nb Nb P P Nb Nb P P Nb Nb P P", "substrate_atoms": 64, "positions_from_the_learned_potential_A": [[-5.76, 1.67, 7.07], [-4.32, 0.83, 9.28], [-5.76, 0.0, 10.4], [-5.76, 1.67, 11.53], [-4.32, 0.83, 13.68], [-5.75, 1.65, 15.84], [-5.76, -0.03, 17.02], [-4.3, 0.82, 18.05], [-7.2, 4.16, 7.07], [-5.76, 3.33, 9.28], [-7.2, 2.5, 10.4], [-7.2, 4.16, 11.53], [-5.76, 3.33, 13.68], [-7.19, 4.17, 15.83], [-7.16, 2.48, 16.96], [-5.74, 3.37, 18.03], [-2.88, 1.67, 7.07], [-1.44, 0.83, 9.28], [-2.88, 0.0, 10.4], [-2.88, 1.67, 11.53], [-1.44, 0.83, 13.68], [-2.88, 1.68, 15.84], [-2.87, -0.0, 16.9], [-1.41, 0.85, 18.02], [-4.32, 4.16, 7.07], [-2.88, 3.33, 9.28], [-4.32, 2.5, 10.4], [-4.32, 4.16, 11.53], [-2.88, 3.33, 13.68], [-4.33, 4.15, 15.83], [-4.3, 2.51, 16.98], [-2.87, 3.38, 18.1], [-4.32, -0.83, 7.07], [-4.32, 5.82, 9.28], [-5.76, 4.99, 10.4], [-4.32, -0.83, 11.53], [-4.32, 5.82, 13.68], [-4.35, -0.84, 15.86], [-5.78, 5.01, 16.94], [-4.39, 5.85, 18.12], [-7.2, -0.83, 7.07], [-5.76, -1.66, 9.28], [-7.2, -2.49, 10.4], [-7.2, -0.83, 11.53], [-5.76, -1.66, 13.68], [-7.18, -0.82, 15.85], [-8.63, 4.97, 16.94], [-5.78, -1.73, 18.24], [-1.44, 4.16, 7.07], [-7.2, 0.83, 9.28], [-1.44, 2.5, 10.4], [-1.44, 4.16, 11.53], [-7.2, 0.83, 13.68], [-1.42, 4.12, 15.83], [-1.44, 2.51, 17.0], [-7.14, 0.8, 18.14], [-2.88, 6.65, 7.07], [-1.44, 5.82, 9.28], [-2.88, 4.99, 10.4], [-2.88, 6.65, 11.53], [-1.44, 5.82, 13.68], [-2.9, 6.64, 15.82], [-2.94, 4.98, 16.93], [-1.47, 5.76, 17.91], [-6.45, 0.42, 31.33], [-4.75, 3.35, 30.66], [-7.12, 2.57, 30.31], [-5.6, 5.21, 29.27], [-5.88, 1.39, 28.32], [-4.34, 4.06, 27.44], [-6.68, 3.33, 26.93], [-5.09, 6.08, 26.13], [-5.41, 2.21, 25.04], [-3.84, 4.91, 24.25], [-6.17, 4.2, 23.74], [-6.1, 1.03, 22.86], [-4.98, 3.02, 21.86], [-7.77, 1.54, 21.01], [-5.68, 4.92, 20.23], [-5.61, 1.84, 19.77], [-2.13, 4.57, 31.33], [-7.63, 5.02, 30.66], [-2.8, 6.73, 30.31], [-7.04, -0.61, 29.27], [-1.56, 5.54, 28.32], [-5.78, -1.76, 27.44], [-0.92, 0.01, 26.93], [-6.53, 0.26, 26.13], [-8.29, 3.87, 25.04], [-5.28, -0.9, 24.26], [-0.43, 0.89, 23.74], [-1.75, 5.23, 22.9], [-7.77, 4.78, 21.93], [-3.36, 5.66, 20.98], [-7.27, -0.83, 20.19], [-8.33, 3.75, 19.96], [-5.01, 6.23, 31.33], [-1.87, 1.69, 30.66], [-4.24, 0.91, 30.31], [-2.72, 3.54, 29.27], [-3.0, -0.28, 28.32], [-1.46, 2.4, 27.44], [-3.8, 1.67, 26.93], [-2.21, 4.42, 26.13], [-2.53, 0.55, 25.04], [-0.97, 3.26, 24.25], [-3.31, 2.53, 23.68], [-3.2, -0.64, 22.86], [-2.03, 1.33, 21.86], [-4.86, -0.18, 20.98], [-2.91, 3.22, 20.46], [-2.75, 0.23, 19.78]], "relaxed_positions_A": [[-5.76, 1.67, 7.07], [-4.32, 0.83, 9.28], [-5.76, 0.0, 10.4], [-5.76, 1.67, 11.53], [-4.32, 0.83, 13.68], [-5.74, 1.65, 15.83], [-5.76, -0.04, 17.02], [-4.3, 0.81, 18.04], [-7.2, 4.16, 7.07], [-5.76, 3.33, 9.28], [-7.2, 2.5, 10.4], [-7.2, 4.16, 11.53], [-5.76, 3.33, 13.68], [-7.19, 4.18, 15.84], [-7.15, 2.48, 16.94], [-5.74, 3.37, 18.04], [-2.88, 1.67, 7.07], [-1.44, 0.83, 9.28], [-2.88, 0.0, 10.4], [-2.88, 1.67, 11.53], [-1.44, 0.83, 13.68], [-2.87, 1.68, 15.84], [-2.87, -0.0, 16.9], [-1.41, 0.88, 18.03], [-4.32, 4.16, 7.07], [-2.88, 3.33, 9.28], [-4.32, 2.5, 10.4], [-4.32, 4.16, 11.53], [-2.88, 3.33, 13.68], [-4.33, 4.16, 15.84], [-4.3, 2.51, 16.97], [-2.87, 3.39, 18.1], [-4.32, -0.83, 7.07], [-4.32, 5.82, 9.28], [-5.76, 4.99, 10.4], [-4.32, -0.83, 11.53], [-4.32, 5.82, 13.68], [-4.35, -0.83, 15.86], [-5.77, 5.02, 16.95], [-4.39, 5.84, 18.13], [-7.2, -0.83, 7.07], [-5.76, -1.66, 9.28], [-7.2, -2.49, 10.4], [-7.2, -0.83, 11.53], [-5.76, -1.66, 13.68], [-7.18, -0.82, 15.86], [-8.64, 4.98, 16.95], [-5.78, -1.78, 18.26], [-1.44, 4.16, 7.07], [-7.2, 0.83, 9.28], [-1.44, 2.5, 10.4], [-1.44, 4.16, 11.53], [-7.2, 0.83, 13.68], [-1.42, 4.13, 15.83], [-1.44, 2.52, 16.99], [-7.14, 0.81, 18.13], [-2.88, 6.65, 7.07], [-1.44, 5.82, 9.28], [-2.88, 4.99, 10.4], [-2.88, 6.65, 11.53], [-1.44, 5.82, 13.68], [-2.9, 6.65, 15.83], [-2.94, 4.99, 16.94], [-1.45, 5.75, 17.9], [-6.48, 0.41, 31.35], [-4.78, 3.35, 30.69], [-7.15, 2.57, 30.34], [-5.63, 5.2, 29.29], [-5.92, 1.38, 28.35], [-4.37, 4.06, 27.47], [-6.72, 3.33, 26.95], [-5.13, 6.07, 26.16], [-5.44, 2.21, 25.07], [-3.87, 4.91, 24.27], [-6.2, 4.2, 23.75], [-6.12, 1.05, 22.88], [-5.01, 3.02, 21.85], [-7.8, 1.55, 21.0], [-5.71, 4.92, 20.21], [-5.62, 1.83, 19.76], [-2.16, 4.57, 31.35], [-7.66, 5.01, 30.69], [-2.84, 6.72, 30.34], [-7.07, -0.62, 29.29], [-1.6, 5.54, 28.35], [-5.81, -1.76, 27.47], [-0.96, 0.0, 26.95], [-6.57, 0.26, 26.16], [-8.32, 3.87, 25.07], [-5.31, -0.9, 24.27], [-0.46, 0.89, 23.76], [-1.77, 5.25, 22.93], [-7.8, 4.77, 21.93], [-3.41, 5.67, 21.01], [-7.27, -0.81, 20.18], [-8.39, 3.78, 19.96], [-5.04, 6.23, 31.35], [-1.9, 1.69, 30.69], [-4.28, 0.9, 30.34], [-2.75, 3.54, 29.29], [-3.04, -0.28, 28.35], [-1.49, 2.4, 27.47], [-3.84, 1.67, 26.95], [-2.25, 4.41, 26.16], [-2.56, 0.54, 25.07], [-1.0, 3.26, 24.27], [-3.34, 2.53, 23.71], [-3.22, -0.62, 22.89], [-2.07, 1.34, 21.86], [-4.89, -0.17, 20.99], [-2.93, 3.24, 20.47], [-2.76, 0.24, 19.79]], "largest_force_eV_per_A": 0.029}, "run_times": ["structure search with the learned potential PET-MAD and D3 (112 atoms): 174 s on 16 vCPUs (AMD EPYC).", "r²SCAN+rVV10 relaxation of a slab in our DFT code, 5 runs (48 to 112 atoms): 64 to 166 s each on 16 vCPUs (AMD EPYC, Intel Xeon).", "r²SCAN+rVV10 single point of a slab in our DFT code, 5 runs (48 to 112 atoms): 14 to 150 s each on 16 vCPUs (AMD EPYC)."]}